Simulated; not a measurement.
{"material": "amorphous SiO₂/largely crystalline HfO₂ with an oxide layer of 50% Sc and 50% W", "family": "dipole layers between amorphous silica and largely crystalline hafnia", "design": {"dopant": "W", "codopant": "Sc", "share": 50}, "added_cations_1e14_per_cm2": {"Sc": 3.63, "W": 3.63}, "method": "Learned potentials made this structure. NEP89 quenched the two films, and PET-MAD relaxed them, and then, with every mass set to 25 u, melted the middle of the stack at 5000 K, held it at 3200 K for 4.5 ps, cooled it to 1400 K in 9 ps and then to 100 K, and relaxed it. r²SCAN at 500 eV (PAW, Γ point, dipole correction) then relaxed it for up to 12 steps, towards 0.12 eV/Å. Atoms tagged 0 stayed where the potentials put them, and those tagged 2 moved as one body. The undoped stacks' and crystalline oxides' values were calculated beforehand in the DFT code, with the same PAW files. A threshold shift is the vacuum step of a blank, which is the same stack with a layer of HfO₂, less this stack's.", "check_against_measurements": "This method missed its check: for six elements, differences between mean shifts were 0.32 V off, where 0.25 was allowed and predicting no change gives 0.44. That supports a large change's direction, and not its size. The other quantities are unchecked. Measured with Sc alone, in other stacks: −0.05 V for a whole film of its oxide, with fixed charge taken out (Adachi et al., ECS Transactions 11(4), 157, 2007). No measured shift was compared for W.", "limits": "There is no silicon channel, gate metal or fixed charge, and the layer was put at the interface by hand. The potentials have no explicit long-range electrostatics. PET-MAD's energies favour large dipoles more than r²SCAN's do, so it probably exaggerates differences between layers. The slab's free faces can set its gap. The melt's height is fixed by an assumed volume for each oxide, which the added thickness mostly repeats.", "note": "This is one small glass. Its step scatters from glass to glass by 0.6 to 1.2 V, depending on the layer, so only the mean of many is a prediction. A state's shares are as the DFT code divides it among the atoms, and another division would give other shares.", "zero_of_the_shifts": "The blank only adds HfO₂ to HfO₂, which should shift nothing, yet its vacuum step lies 0.26 ± 0.05 V from that of the stack with no layer, for an unknown cause. So the zero of these shifts is unsure by about that much, and those from the blank were mostly more negative than the measured ones. This layer's mean shift is negative from the blank and positive from the stack with no layer, so the calculation doesn't show which way it moves a threshold.", "threshold_shift_of_all_cells_V": {"mean": -0.121, "standard_error": 0.074, "cells": 128, "mean_from_the_stack_with_no_layer": 0.144}, "r2SCAN": {"vacuum_step_hafnia_less_silica_eV": -2.355, "slab_gap_eV": 3.193, "highest_filled_state_shares": {"O": 0.96, "Si": 0.03, "Hf": 0.01, "Sc": 0.01, "W": 0.0}, "lowest_empty_state_shares": {"O": 0.39, "Si": 0.01, "Hf": 0.02, "Sc": 0.01, "W": 0.56}, "threshold_shift_V": 0.835, "largest_force_left_eV_per_angstrom": 0.108, "dopants": {"Sc": {"effective_coordination_number": 5.1, "oxygen_bond_angstrom": 2.095, "share_of_its_oxygens_on_Si": 0.09, "share_of_its_oxygens_on_Hf": 0.82}, "W": {"effective_coordination_number": 4.26, "oxygen_bond_angstrom": 1.816, "share_of_its_oxygens_on_Si": 0.24, "share_of_its_oxygens_on_Hf": 0.41}}, "Si_O_Si_bridges": 44, "oxygens_on_one_Si": 8, "O_O_bonds": 0}, "structure_from_the_learned_potentials": {"cell_angstrom": [10.5, 10.5, 30.0], "elements": "O Si O Si O O O Si O O Si Si O O Si Si O Si O Si O O O O O O Si O O Si Si O Si O O O O O O O O O Si O Si Si Si Si O O O O O O O O Si Si O O O O Si Si O O Si O O O O Si O O Hf O Hf O O O O O O O Hf Hf O Hf O O O O O O O O O O O Hf O Hf O O O Hf Hf O Hf O Hf O O O O Hf O O O O O Hf Hf Hf O Hf O Hf O O O O O Hf Hf O Hf Hf Hf O Hf O Hf O O O O Sc O W O O Sc O O Sc W Sc W O O O O O W O O O O O", "tags": "10011010111001110001011000111001110010000001100101111000100010110011111012112111111111122212211122222221211122212221212122211111222121122221112211111111111111111111111111", "positions_angstrom": [[7.163, 3.036, 11.736], [8.084, 5.656, 6.717], [2.458, 1.23, 7.913], [0.561, 1.444, 12.177], [4.201, 6.122, 10.005], [4.621, 7.228, 5.622], [2.482, 2.83, 9.967], [8.967, 0.831, 7.301], [4.306, 6.338, 12.454], [5.828, 0.746, 11.409], [2.885, 3.241, 11.463], [7.81, 8.662, 6.918], [7.625, 8.585, 8.552], [8.305, 6.918, 10.549], [3.216, 6.168, 11.28], [7.971, 8.426, 10.12], [8.011, 5.58, 8.345], [2.859, 3.557, 5.884], [8.404, 7.239, 6.39], [4.238, 6.65, 14.043], [5.014, 1.647, 7.36], [6.078, 0.645, 15.514], [9.725, 2.32, 11.94], [6.356, 9.006, 6.286], [0.539, 3.223, 8.082], [4.599, 8.04, 8.085], [5.839, 2.345, 11.17], [9.137, 4.493, 10.58], [3.378, 8.065, 13.897], [5.016, 5.669, 6.036], [3.93, 6.607, 8.512], [6.638, 8.822, 10.904], [1.267, 7.38, 9.375], [2.482, 4.777, 11.635], [9.648, 1.973, 6.353], [4.716, 5.544, 7.614], [0.745, 0.495, 10.878], [10.43, 6.488, 9.069], [6.643, 5.344, 5.952], [5.637, 10.237, 8.875], [2.336, 6.854, 8.269], [2.965, 3.714, 7.495], [6.07, 1.26, 8.507], [1.682, 4.797, 17.566], [5.484, 9.881, 10.586], [10.417, 3.417, 6.563], [4.815, 8.59, 6.556], [6.19, 9.585, 15.124], [9.85, 0.458, 8.596], [9.225, 9.36, 10.541], [5.523, 9.381, 13.675], [1.883, 2.408, 12.417], [1.968, 7.152, 10.854], [3.967, 4.629, 5.289], [7.546, 1.38, 7.859], [0.984, 8.976, 9.161], [4.022, 9.365, 13.082], [3.644, 0.997, 6.771], [3.87, 9.921, 6.341], [9.304, 4.615, 6.332], [4.459, 2.988, 11.755], [1.226, 3.705, 5.58], [9.014, 5.807, 9.624], [8.693, 3.588, 11.88], [8.76, 9.914, 6.514], [3.258, 1.998, 5.524], [10.468, 10.082, 9.789], [0.883, 2.079, 15.758], [5.889, 2.459, 9.566], [6.344, 10.432, 18.819], [10.393, 9.868, 15.813], [2.073, 2.758, 8.448], [6.867, 2.471, 18.985], [3.182, 9.183, 22.889], [8.176, 4.033, 15.211], [8.324, 7.909, 20.97], [1.429, 8.069, 23.175], [3.227, 10.31, 19.045], [10.123, 8.258, 19.165], [3.166, 2.493, 19.006], [10.245, 2.91, 19.104], [6.585, 7.765, 18.948], [1.429, 0.055, 20.906], [5.144, 2.646, 17.088], [3.278, 1.136, 20.577], [4.99, 3.632, 18.925], [6.435, 4.963, 19.467], [10.18, 0.156, 24.278], [8.428, 4.254, 24.704], [4.927, 4.253, 24.711], [0.33, 0.36, 18.67], [8.431, 1.448, 24.652], [1.432, 9.508, 24.701], [8.531, 5.386, 20.861], [8.388, 7.825, 17.035], [1.489, 2.575, 21.053], [10.179, 9.184, 22.888], [8.428, 9.506, 24.703], [4.929, 6.696, 24.654], [3.181, 5.403, 24.28], [10.176, 1.406, 22.693], [3.182, 0.153, 24.28], [1.426, 6.698, 24.646], [1.2, 5.429, 20.474], [1.425, 1.449, 24.65], [1.67, 3.774, 19.415], [10.074, 6.7, 20.535], [2.469, 10.47, 15.98], [6.68, 0.154, 24.28], [3.182, 3.934, 22.889], [8.428, 2.818, 23.178], [8.414, 0.002, 17.434], [6.676, 3.935, 22.89], [3.181, 1.407, 22.698], [4.93, 9.504, 24.707], [6.814, 1.267, 17.2], [6.674, 6.657, 22.698], [1.375, 7.882, 21.045], [6.677, 9.185, 22.888], [0.537, 7.275, 16.615], [10.179, 6.656, 22.693], [8.428, 8.069, 23.177], [6.678, 5.403, 24.282], [1.482, 9.269, 19.368], [5.009, 2.544, 20.876], [10.229, 1.297, 20.479], [7.58, 5.341, 16.449], [3.015, 6.586, 20.574], [1.432, 4.256, 24.703], [3.181, 6.657, 22.696], [4.933, 1.447, 24.656], [5.615, 6.681, 14.844], [8.431, 6.695, 24.647], [8.217, 9.077, 18.857], [6.78, 6.564, 20.604], [10.18, 3.932, 22.888], [4.929, 8.067, 23.179], [1.431, 2.818, 23.176], [10.18, 5.404, 24.277], [4.771, 5.043, 17.137], [6.687, 1.122, 20.574], [8.522, 0.083, 20.31], [4.928, 2.816, 23.18], [6.678, 1.409, 22.696], [4.17, 9.299, 11.41], [3.04, 7.826, 19.045], [3.245, 0.22, 13.467], [6.275, 6.792, 16.725], [8.683, 4.309, 13.312], [4.541, 3.91, 15.658], [3.412, 2.57, 15.071], [10.094, 4.68, 15.707], [4.818, 9.094, 19.358], [7.792, 9.286, 14.782], [9.703, 7.392, 14.345], [10.096, 1.07, 16.927], [2.126, 1.126, 14.787], [8.373, 3.91, 19.541], [9.257, 8.512, 15.55], [0.651, 0.646, 13.585], [3.582, 4.876, 19.766], [6.039, 3.74, 14.766], [4.903, 7.52, 20.983], [5.762, 8.74, 16.432], [0.184, 5.633, 17.07], [8.438, 2.531, 21.055], [4.974, 10.442, 20.923], [8.362, 2.387, 16.393], [3.56, 5.261, 14.745], [9.679, 5.576, 18.594]]}, "structure_after_r2SCAN": {"cell_angstrom": [10.5, 10.5, 30.0], "elements": "O Si O Si O O O Si O O Si Si O O Si Si O Si O Si O O O O O O Si O O Si Si O Si O O O O O O O O O Si O Si Si Si Si O O O O O O O O Si Si O O O O Si Si O O Si O O O O Si O O Hf O Hf O O O O O O O Hf Hf O Hf O O O O O O O O O O O Hf O Hf O O O Hf Hf O Hf O Hf O O O O Hf O O O O O Hf Hf Hf O Hf O Hf O O O O O Hf Hf O Hf Hf Hf O Hf O Hf O O O O Sc O W O O Sc O O Sc W Sc W O O O O O W O O O O O", "tags": "10011010111001110001011000111001110010000001100101111000100010110011111012112111111111122212211122222221211122212221212122211111222121122221112211111111111111111111111111", "positions_angstrom": [[7.102, 3.168, 11.714], [8.084, 5.656, 6.717], [2.458, 1.23, 7.913], [0.475, 1.535, 12.128], [4.205, 6.134, 10.009], [4.621, 7.228, 5.622], [2.453, 2.915, 9.968], [8.967, 0.831, 7.301], [4.275, 6.687, 12.428], [6.006, 0.783, 11.354], [2.883, 3.298, 11.459], [7.81, 8.662, 6.918], [7.625, 8.585, 8.552], [8.301, 6.917, 10.551], [3.234, 6.264, 11.284], [7.952, 8.424, 10.123], [8.011, 5.58, 8.345], [2.859, 3.557, 5.884], [8.404, 7.239, 6.39], [4.133, 7.089, 13.984], [5.014, 1.647, 7.36], [5.962, 1.251, 15.294], [9.618, 2.377, 11.947], [6.356, 9.006, 6.286], [0.539, 3.223, 8.082], [4.599, 8.04, 8.085], [5.844, 2.377, 11.138], [9.152, 4.491, 10.515], [3.262, 8.473, 13.81], [5.016, 5.669, 6.036], [3.93, 6.607, 8.512], [6.6, 8.802, 10.902], [1.26, 7.382, 9.361], [2.625, 4.846, 11.738], [9.648, 1.973, 6.353], [4.716, 5.544, 7.614], [0.692, 0.547, 10.866], [10.43, 6.488, 9.069], [6.643, 5.344, 5.952], [5.637, 10.237, 8.875], [2.336, 6.854, 8.269], [2.965, 3.714, 7.495], [6.07, 1.26, 8.507], [1.543, 5.406, 17.361], [5.522, 9.937, 10.565], [10.417, 3.417, 6.563], [4.815, 8.59, 6.556], [6.128, 10.176, 14.974], [9.85, 0.458, 8.596], [9.21, 9.36, 10.54], [5.439, 9.78, 13.588], [1.764, 2.557, 12.378], [1.945, 7.167, 10.842], [3.967, 4.629, 5.289], [7.546, 1.38, 7.859], [0.984, 8.976, 9.161], [3.944, 9.728, 12.983], [3.644, 0.997, 6.771], [3.87, 9.921, 6.341], [9.304, 4.615, 6.332], [4.428, 2.911, 11.742], [1.226, 3.705, 5.58], [9.012, 5.824, 9.606], [8.641, 3.68, 11.835], [8.76, 9.914, 6.514], [3.258, 1.998, 5.524], [10.454, 10.079, 9.786], [0.802, 2.541, 15.496], [5.859, 2.487, 9.535], [6.177, 11.113, 18.64], [10.352, 10.431, 15.851], [2.073, 2.758, 8.448], [6.698, 3.166, 18.76], [2.998, 9.912, 22.692], [8.046, 4.615, 15.087], [8.146, 8.623, 20.778], [1.246, 8.798, 22.977], [3.05, 11.021, 18.872], [9.953, 8.962, 18.978], [2.973, 3.202, 18.846], [10.071, 3.624, 18.92], [6.43, 8.431, 18.76], [1.244, 0.771, 20.72], [4.891, 3.153, 16.952], [3.095, 1.847, 20.394], [4.806, 4.316, 18.732], [6.239, 5.652, 19.317], [9.996, 0.885, 24.08], [8.245, 4.982, 24.506], [4.744, 4.982, 24.514], [0.146, 1.078, 18.503], [8.248, 2.176, 24.455], [1.248, 10.236, 24.504], [8.362, 6.107, 20.635], [8.279, 8.427, 16.856], [1.302, 3.294, 20.87], [9.995, 9.912, 22.691], [8.245, 10.234, 24.506], [4.746, 7.425, 24.456], [2.997, 6.132, 24.082], [9.993, 2.135, 22.496], [2.998, 0.881, 24.083], [1.243, 7.426, 24.449], [1.042, 6.156, 20.314], [1.242, 2.178, 24.453], [1.493, 4.5, 19.253], [9.911, 7.41, 20.336], [2.515, 10.995, 15.892], [6.496, 0.883, 24.082], [2.998, 4.662, 22.691], [8.244, 3.547, 22.98], [8.249, 0.637, 17.239], [6.492, 4.663, 22.693], [2.998, 2.135, 22.5], [4.746, 10.233, 24.51], [6.639, 1.88, 17.008], [6.491, 7.386, 22.5], [1.207, 8.611, 20.85], [6.494, 9.914, 22.69], [0.471, 7.907, 16.484], [9.996, 7.384, 22.496], [8.245, 8.798, 22.98], [6.494, 6.131, 24.084], [1.306, 9.989, 19.178], [4.838, 3.257, 20.702], [10.042, 2.022, 20.283], [7.468, 5.871, 16.434], [2.848, 7.301, 20.379], [1.249, 4.984, 24.506], [2.997, 7.386, 22.499], [4.749, 2.176, 24.458], [5.498, 7.172, 14.797], [8.247, 7.423, 24.45], [8.047, 9.756, 18.672], [6.604, 7.26, 20.421], [9.997, 4.66, 22.691], [4.746, 8.795, 22.981], [1.248, 3.546, 22.979], [9.997, 6.132, 24.079], [4.644, 5.563, 16.992], [6.516, 1.845, 20.378], [8.343, 0.8, 20.11], [4.745, 3.545, 22.983], [6.494, 2.137, 22.498], [4.125, 9.536, 11.338], [2.862, 8.53, 18.85], [3.195, 0.605, 13.318], [6.187, 7.37, 16.636], [8.636, 4.526, 13.194], [4.398, 4.384, 15.509], [3.34, 3.038, 14.815], [9.947, 5.329, 15.498], [4.636, 9.796, 19.164], [7.745, 9.964, 14.624], [9.626, 8.017, 14.22], [9.943, 1.722, 16.731], [2.075, 1.532, 14.626], [8.185, 4.633, 19.298], [9.174, 9.152, 15.417], [0.607, 0.785, 13.556], [3.407, 5.584, 19.59], [5.919, 4.29, 14.644], [4.728, 8.25, 20.79], [5.746, 9.359, 16.306], [0.056, 6.268, 16.873], [8.243, 3.261, 20.852], [4.799, 11.16, 20.728], [8.219, 2.997, 16.228], [3.394, 5.756, 14.69], [9.583, 6.261, 18.418]]}, "run_times": ["melt and quench of 2 cells with the learned potential PET-MAD, 64 runs (170 atoms): 4,254 to 5,451 s each on 4 vCPUs (AMD EPYC).", "r²SCAN relaxation, 128 runs (170 atoms): 150 to 1,060 s each on 16 vCPUs (AMD EPYC, Intel Xeon).", "HSE06 single point, 4 runs (170 atoms): 448 to 1,343 s each on 16 vCPUs (AMD EPYC, Intel Xeon)."]}